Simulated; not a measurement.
{"formula": "Sc3RuCu2", "space_group": "Cmmm", "property": "optical response and colour of a metal", "method": {"name": "r²SCAN", "program": "dft", "known_error": "In our tests on 21 metals, its reflectance near 633 nm missed the measured one by 4 percentage points in the median, but by 19 to 28 in copper, TiN and AuAl₂, and in an earlier test by 38 in VN."}, "notes": ["The spectrum is that of independent particles, without local fields or spin–orbit coupling. The free electrons' damping isn't calculated, but taken as 0.1 eV. The transitions between bands are smeared by 0.1 eV, and their lifetimes, which would smooth peaks and dips, are left out.", "A reflectance is a flat surface's at normal incidence, and the colour is that of its mirror reflection in daylight. They and ε are means over polarisations. The film is free-standing and has that mean ε, and the sunlight is AM1.5G. The sphere is far smaller than the wavelength, and a value for a range is a mean over photon energy.", "r²SCAN puts the filled d bands of Cu too high, so any transitions from them begin too low, in a true metal by some tenths of an eV.", "The lowest plasmon is taken as the first energy at which ε₁ rises through zero with an ε₂ under 2, or under 5 if that zero is sharp. The strongest peak of energy loss can lie far higher. Over 8 eV ε₁ often grazes zero, so the plasmon can be many eV wide, and another zero could have counted. Its energy hasn't been tested against measurement."], "values": {"unscreened_plasma_energy_of_free_electrons_eV": 4.33, "least_unscreened_plasma_energy_over_polarisations_eV": 4.22, "polarisation_of_plasmon_and_onset": "none, as they are those of the mean ε", "lowest_plasmon_eV": 12.8, "interband_onset_eV": null, "reflectance_percent": {"450 nm": 43, "550 nm": 43, "633 nm": 42, "650 nm": 43}, "permittivity_at_633_nm": {"ε1": 0.87, "ε2": 10}, "interband_ε2": {"0.5 eV": 82, "0.75 eV": 44, "1 eV": 22, "1.25 eV": 11, "1.5 eV": 7.6, "2 eV": 10, "3 eV": 9.2, "5 eV": 9.8}, "colour_CIELAB": {"L*": 71, "a*": -2, "b*": 0, "C*": 2}, "sunlight_absorbed_by_an_opaque_piece_percent": 41, "daylight_through_a_10_nm_film_percent": 36, "width_of_hyperbolic_range_eV": 0.0, "absorption_of_a_small_sphere_in_water_um2_per_um3": {"400 to 700 nm": 20, "700 to 1350 nm": 8.8}, "mean_interband_ε2_from_800_to_2500_nm": 29}, "structure": {"cell": {"a": 4.559, "b": 13.65, "c": 6.463}, "sites": [["Sc", "4k", 0, 0, 0.245], ["Sc", "8n", 0, 0.3311, 0.243], ["Ru", "4i", 0, 0.1651, 0], ["Cu", "2b", 0.5, 0, 0], ["Cu", "2c", 0.5, 0, 0.5], ["Cu", "4j", 0, 0.166, 0.5]], "relaxed_in": "r²SCAN", "starting_structure": "a calculated one from the Alexandria database"}, "ground_state": {"method": "r²SCAN", "program": "dft", "energy_above_hull_meV_per_atom": 12, "magnetic_order": "none"}, "notes_on_the_results": {"notes": ["The free electrons' plasma energy is 4.33 eV (4.4 along a, 4.2 along b and 4.3 along c). The mean ε₁ first rises through zero at 1.88 eV, but with an ε₂ of 10 that is too damped to count as a plasmon. The lowest zero that is sharp, or has little loss, is the plasmon at 12.80 eV.", "Up to 8 eV, the mean ε₂ of the transitions between bands has local peaks of 13 at 2.4 eV and 14 at 4.1 eV. It is already over 1 at 0.3 eV, the lowest energy that is looked at, so no onset is given. A clear window, in which it stays under 1 just above the plasmon, is looked for only where the plasmon lies under 5 eV.", "At 633 nm, by axis, ε is 2.0 + 11i along a, 2.6 + 11i along b and −1.9 + 8.6i along c. Depending on the polarisation, it reflects 41% along a, 40% along b and 45% along c, a contrast of 5 points.", "The absorption of a small sphere of it in water has no strong, clear peak between 0.5 and 5 eV, but rises to 53 μm² per μm³ by 5 eV. The sphere's plasmon needs ε₁ near −3.5 and a small ε₂.", "From 1.75 eV to 2.21 eV, ε₁ is negative for one polarisation and positive for another, and that is the widest of several such stretches. But to count as hyperbolic it has to be larger in size than ε₂ in both, and no such range is 0.05 eV wide. Within that stretch it comes nearest at 1.96 eV, where ε is 2.0 + 11i along a, 2.6 + 11i along b and −1.9 + 8.6i along c.", "The remaining notes are on the crystal's structure and ground state.", "The crystal lies 12 meV per atom above another structure of this formula, one from OQMD in space group P4/mmm."]}, "run_times": {"this_property": ["r²SCAN single point with independent-particle optics (12 atoms, 320 k-points, 80-point k-mesh for the optics, 189 bands, k·p interpolation between the k-points): 4.1 min on 4 vCPUs (Intel Xeon)."]}}